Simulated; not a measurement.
{"formula": "La4CoSb", "space_group": "P2_1/m", "property": "orbital make-up of the electronic states", "method": {"name": "r²SCAN, with Löwdin's projections of the states", "program": "our DFT code", "known_error": "In our tests on 61 crystals, our DFT code and VASP agreed within 0.05 eV on a centre and 1 point on a share nine times in ten, but another choice of orbitals often changes a share by 10 to 60% of itself, and typically moves a centre by 0.1 eV, or by 0.3 for an early metal's d and 0.7 for a metal's p."}, "notes": ["Our DFT code projects the states on free atoms' orbitals, made orthogonal by Löwdin's method, and our own script averages over energy, so counts and shares are approximate.", "A shell's centre is the mean energy of the middle 80% of its filled states, over all its element's atoms, and its marks are the means around their 10% and 90% points. Its count includes its share of the bonds, so a formally empty shell has one too.", "Energies are from the Fermi level, and states are counted down to −12 eV, or −17 for La 5d, Sb 5s and Sb 5p. A shell may have gaps between its marks, so its centre is a mean and needn't be a level. Weight in a distant band can pull a mark far out, and the centre too.", "Densities of states are of both spins, and are converged to about 5%, except beside narrow peaks and in dips. Those at the Fermi level are averaged over about 0.1 eV, so beside a steep edge they take in its tail.", "The rest of the states lies in shells that aren't named, such as most elements' outer s, or in no orbital, as between the atoms. Most metals' empty p shells aren't projected on, so their neighbours' counts and shares take in part of that weight.", "The d shell of La is wide enough to take in part of the neighbours' states, so its weight in the filled states and at the Fermi level can be too high.", "The f shell of La is empty in the free atom, so its count is mixed in from other states, and its weight in the filled states and at the Fermi level depends much on the projection.", "These states are calculated without spin–orbit coupling, which would split Sb 5p.", "The remaining notes are on the crystal's structure and ground state.", "r²SCAN puts the magnetic metals Cr, Fe and Co too low in energy beside many of their compounds, so one that has been made can seem unstable, most of all where that element is among its competing phases."], "caution": "The crystal's structure or ground state is in some doubt; see the notes after the results.", "values": {"filled_shells": {"La 5d": {"electrons_per_atom": 2.2, "centre_eV": -1.63, "lower_mark_eV": -3.6, "upper_mark_eV": -0.3}, "La 4f": {"electrons_per_atom": 0.2, "centre_eV": -1.45, "lower_mark_eV": -2.6, "upper_mark_eV": -0.3}, "Co 3d": {"electrons_per_atom": 7.9, "centre_eV": -1.8, "lower_mark_eV": -2.3, "upper_mark_eV": -1.2}, "Sb 5s": {"electrons_per_atom": 1.5, "centre_eV": -9.34, "lower_mark_eV": -9.5, "upper_mark_eV": -8.8}, "Sb 5p": {"electrons_per_atom": 3.7, "centre_eV": -2.64, "lower_mark_eV": -3.4, "upper_mark_eV": -1.4}}, "states_at_the_fermi_level_per_eV_per_atom": 0.66, "mean_states_per_eV_per_atom_in_ranges_from_the_fermi_level": {"−1.5 to 0 eV": 0.73, "−0.3 to 0 eV": 0.61, "0 to 0.3 eV": 0.99, "0 to 1.5 eV": 1.41}, "shares_at_the_fermi_level_percent": {"La 5d": 70, "Co 3d": 8, "La 4f": 7, "Sb 5p": 3, "the rest": 12}, "states_at_the_fermi_level_per_eV_per_atom_of_its_element": {"La 5d": 0.7, "La 4f": 0.07, "Co 3d": 0.31, "Sb 5s": 0.015, "Sb 5p": 0.12}}, "structure": {"cell": {"a": 6.36, "b": 7.049, "c": 8.452, "beta": 97.88}, "sites": [["La", "2e", 0.0712, 0.25, 0.0574], ["La", "2e", 0.8332, 0.25, 0.611], ["La", "4f", 0.4081, 0.4983, 0.7884], ["Co", "2e", 0.6446, 0.25, 0.9286], ["Sb", "2e", 0.2784, 0.25, 0.4419]], "relaxed_in": "r²SCAN", "starting_structure": "a calculated one from the Alexandria database"}, "ground_state": {"method": "r²SCAN", "program": "our DFT code", "energy_above_hull_meV_per_atom": 79, "magnetic_order": "antiferromagnetic"}, "notes_on_the_results": {"notes": ["Within 1.5 eV of the Fermi level the density of states, per eV and atom and averaged over about 0.1 eV, is highest (3.26) at the upper end of that range. Within 1.5 eV of the Fermi level it is lowest (0.16) at −1.30 eV.", "The remaining notes are on the crystal's structure and ground state.", "Only some starts reach its moments, and DFT often gives such a metal moments that the real one lacks, so this one's may not be real."]}, "run_times": {"this_property": ["Our DFT code, r²SCAN single point with density of states, 2 runs (12 atoms, 880-point k-mesh for the density of states, spin-polarised): 11 min (150 k-points) and 28 min (504 k-points) on 16 vCPUs.", "Our DFT code, r²SCAN single point with density of states (12 atoms, 504 k-points, 880-point k-mesh for the density of states, spin-polarised): 24 min on 32 vCPUs (Intel Xeon).", "Together these used 23 vCPU-hours."]}}